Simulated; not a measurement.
{"formula": "Ca2Mn2C2N", "space_group": "C2/m", "property": "magnetocrystalline anisotropy and orbital moments", "method": {"name": "r²SCAN with spin–orbit coupling, in the projected form, by second variation, summed by tetrahedra", "program": "dft", "known_error": "On 20 ferromagnetic metals in our tests, given their measured structures and orders, it had the measured easy direction for 16 and the anisotropy constant within a factor of two for 10, but another order can reverse its sign. r²SCAN has no unique form for spins that can tilt. On 60 random magnets with small cells, in the DFT code but with smearing, older PAW data and coarser k-meshes, the spin–orbit part in its multicollinear form, which we trust less, differed from the projected form's by a median of 21%, and had the other sign for 6. In the projected form, second variation came within 10% of self-consistent runs for 56 of the 58 of those that had both."}, "notes": ["The anisotropy is for 0 K, and includes the dipolar energy. We haven't tested the orbital moments against measurements.", "The remaining notes are on the crystal's structure and ground state.", "r²SCAN can give a metal moments that are too large, or that the real one lacks, and can choose the wrong order."], "values": {"anisotropy_constant_MJ_per_m3": 0.82, "anisotropy_energy_meV_per_magnetic_atom": 0.24, "easy_axis": "[−0.48 0 1]", "hard_axis": "b", "direction_is_clear_of_the_k_point_error": true, "orbital_moments_μB": {"spins along [−0.48 0 1]": {"Mn": 0.013}, "spins along [0.60 0 1]": {"Mn": -0.002}}}, "structure": {"cell": {"a": 10.222, "b": 3.439, "c": 5.63, "beta": 106.9}, "sites": [["Ca", "4i", 0.4009, 0, 0.696], ["Mn", "4i", 0.1573, 0, 0.9047], ["C", "4i", 0.3091, 0, 0.2175], ["N", "2a", 0, 0, 0]], "relaxed_in": "r²SCAN", "starting_structure": "a calculated one, made by putting other elements into a structure from the Materials Project or the Crystallography Open Database and relaxing it with the learned potential PET-OMat"}, "ground_state": {"method": "r²SCAN", "program": "dft", "energy_above_hull_meV_per_atom": 68, "magnetic_order": "antiferromagnetic"}, "notes_on_the_results": {"notes": ["In the calculated order, spins are parallel out to 3.44 Å, and opposed in all of the Mn–Mn pairs at 3.67 Å and in all at 4.75 Å. The real crystal's pattern can be another.", "Spin–orbit coupling is added to the collinear state by second variation. In r²SCAN the spin moments within atomic spheres are Mn ±1.80, C ±0.19 μB.", "The easiest direction is [−0.48 0 1]. Spins along [0.60 0 1] cost 0.243 meV per magnetic atom more, and along b, the hardest, 0.298. The barrier between the first two is K = 0.82 MJ/m³, to within about 0.01 from the k-points and how they are summed.", "In meV per magnetic atom, the energy along [0.60 0 1] less that along [−0.48 0 1] is made of +0.253 from spin–orbit coupling in second variation with smearing, −0.001 from removing the smearing and −0.009 from the dipolar fields between the atoms (without a sample's shape). Half the change in each element's spin–orbit energy is Ca +0.004, Mn +0.248, C +0.001, N −0.001. That splits what two elements cause together equally between them, and would add up to the first part if second order were exact.", "Orbital moments are means over a site's atoms, projected on orthogonalised (Löwdin) atomic orbitals, in second variation, and positive where parallel to the atom's spin.", "The dipolar part is summed over the spin density of the run without spin–orbit coupling. It leaves out each atom's field on itself, taking an atom to be all the points that lie nearest to it. With touching spheres as the atoms, it would be −0.012 meV per magnetic atom, in place of −0.009.", "In its projected form, r²SCAN sees the spin density only along the direction that is being tested, so a tilt of the spins away from that direction has no exchange field.", "The finest k-mesh has 1,728 points. The directions' energies are summed on it by tetrahedra, which have no smearing but converge more slowly with the k-mesh. The density, the spin and orbital moments and the elements' shares have a Gaussian smearing of 0.1 eV. The PAW data and the cutoff, of 561 eV, are the defaults of the DFT code."]}, "run_times": {"this_property": ["r²SCAN single point (14 atoms, 216 k-points, spin-polarised): 32 s on 4 vCPUs (Intel Xeon).", "NumPy and SciPy, dipolar sum over the spin density: 7 s on 4 vCPUs (Intel Xeon).", "r²SCAN single point with force-theorem magnetic anisotropy, continued from the converged state (14 atoms, 216 k-points, 1,728-point k-mesh for the non-self-consistent bands, spin-polarised): 9.1 min on 4 vCPUs (Intel Xeon).", "Together these used 39 vCPU-minutes."]}}